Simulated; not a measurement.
{"formula": "SrScBi3", "space_group": "Pbcm", "property": "Bader charges", "method": {"name": "r²SCAN+rVV10, with Bader's analysis of the density", "program": "our DFT code", "known_error": "In our tests on over 100 crystals, our DFT code's and VASP's mean charges of an element differed by 0.01 e in the median, and by about 0.3 e at most, in perchlorates, where our DFT code's match a calculation with all the electrons."}, "notes": ["Sites are numbered by element in the order of the structure's list, and are given only where an element's atoms differ by 0.05 e or more.", "A Bader charge is not an oxidation state: in a salt it's usually smaller, and in an alloy it also counts how the atoms share the space.", "Our own script averages the atoms' charges, and gives any maximum of the density on a bond between two like atoms of a non-metal or metalloid to those atoms.", "Electrons between the atoms, as in an electride, count as an atom's unless the density has a maximum there.", "The values leave out spin–orbit coupling."], "values": {"mean_charges_e": {"Sr": 1.38, "Sc": 1.46, "Bi": -0.95}, "charges_of_unlike_sites_e": {"Bi1": -0.59, "Bi2": -1.26, "Bi3": -0.99}, "mean_basin_volumes_Å3": {"Sr": 21.2, "Sc": 12.9, "Bi": 41.2}}, "structure": {"cell": {"a": 14.513, "b": 6.338, "c": 6.85}, "sites": [["Sr", "4d", 0.1855, 0.0126, 0.25], ["Sc", "4c", 0.5921, 0.25, 0], ["Bi", "4c", 0.9936, 0.25, 0], ["Bi", "4d", 0.2771, 0.4982, 0.25], ["Bi", "4d", 0.4285, 0.1402, 0.25]], "relaxed_in": "r²SCAN+rVV10", "starting_structure": "a calculated one from the Alexandria database"}, "ground_state": {"method": "r²SCAN+rVV10", "program": "our DFT code", "energy_above_hull_meV_per_atom": 91, "magnetic_order": "none"}, "run_times": {"this_property": ["Our DFT code, r²SCAN+rVV10 single point with Bader charges (20 atoms, 144 k-points): 16 s on 16 vCPUs (AMD EPYC)."]}}